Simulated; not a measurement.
{"formula": "Y4GaTeS2", "space_group": "P2/m", "property": "Bader charges", "method": {"name": "r²SCAN, with Bader's analysis of the density", "program": "our DFT code", "known_error": "In our tests on over 100 crystals, our DFT code's and VASP's mean charges of an element differed by 0.01 e in the median, and by about 0.3 e at most, in perchlorates, where our DFT code's match a calculation with all the electrons."}, "notes": ["Sites are numbered by element in the order of the structure's list, and are given only where an element's atoms differ by 0.05 e or more.", "A Bader charge is not an oxidation state: in a salt it's usually smaller, and in an alloy it also counts how the atoms share the space.", "Our own script averages the atoms' charges, and gives any maximum of the density on a bond between two like atoms of a non-metal or metalloid to those atoms.", "Electrons between the atoms, as in an electride, count as an atom's unless the density has a maximum there.", "The values leave out spin–orbit coupling."], "values": {"mean_charges_e": {"Y": 1.7, "Ga": -2.02, "Te": -1.48, "S": -1.64}, "charges_of_unlike_sites_e": {"S1": -1.71, "S2": -1.58}, "mean_basin_volumes_Å3": {"Y": 16.4, "Ga": 34.1, "Te": 37.7, "S": 29.0}}, "structure": {"cell": {"a": 7.13, "b": 3.993, "c": 7.238, "beta": 108.66}, "sites": [["Y", "2m", 0.2688, 0, 0.7784], ["Y", "2n", 0.2601, 0.5, 0.2437], ["Ga", "1a", 0, 0, 0], ["Te", "1f", 0, 0.5, 0.5], ["S", "1e", 0.5, 0.5, 0], ["S", "1g", 0.5, 0, 0.5]], "relaxed_in": "r²SCAN", "starting_structure": "a calculated one from the Alexandria database"}, "ground_state": {"method": "r²SCAN", "program": "our DFT code", "energy_above_hull_meV_per_atom": 74, "magnetic_order": "none"}, "run_times": {"this_property": ["Our DFT code, r²SCAN single point with Bader charges (8 atoms, 432 k-points): 13 s on 16 vCPUs (AMD EPYC)."]}}